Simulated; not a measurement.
{"formula": "TiSn2O4", "space_group": "P4_2/mbc", "property": "surface energy and band edges", "of": {"face": "(1 0 0)", "termination": "Sn (out of SnO2), with 2 O (out of SnO2) at 1.48 Å and Sn at 1.61 Å beneath it as cut"}, "method": {"name": "r²SCAN on a slab, with HSE06 for the band edges that are marked so", "program": "dft", "known_error": "In our tests on ten faces, ionisation energies were on average 0.4 eV off in HSE06 and 0.8 in r²SCAN, and up to 1.1 and 1.7 too low (MgO), and seven faces' affinities 0.3 and 0.4 eV off on average, and up to 0.9 and 1.2; the surface energy is untested."}, "notes": ["The cut isn't flat, but goes round some atoms.", "The cut breaks 7.9 Sn–O (2.20 Å) bonds per nm², for the two new faces together.", "The slab is bare and stoichiometric. A learned potential (PET-OMat) chose its cut and starting positions, from which r²SCAN relaxed it, with its middle held. A reconstruction may have been missed.", "The values leave out spin–orbit coupling.", "The remaining notes are on the crystal's structure and ground state.", "The gap in r²SCAN is typically 20 to 30% too narrow, by our tests."], "values": {"surface_energy_J_per_m2": 0.29, "ionisation_energy_eV": 4.48, "electron_affinity_eV": 3.26, "ionisation_energy_hse06_eV": 4.71, "electron_affinity_hse06_eV": 2.76, "gap_at_face_eV": 1.22, "tensile_surface_stress_averaged_over_directions_N_per_m": -0.2, "outer_atoms_move_out_from_slab_middle_A": {"Sn": -0.2}}, "structure": {"cell": {"a": 8.533, "c": 5.923}, "sites": [["Ti", "4d", 0, 0.5, 0.25], ["Sn", "8h", 0.148, 0.1633, 0], ["O", "8g", 0.3366, 0.8366, 0.25], ["O", "8h", 0.0979, 0.6192, 0]], "relaxed_in": "r²SCAN", "starting_structure": "a calculated one from the Materials Project", "slab": {"atoms": 84, "thickness_A": 25.6, "surface_cell": {"a": 5.92, "b": 8.53, "gamma": 90.0}}}, "ground_state": {"method": "r²SCAN", "program": "dft", "energy_above_hull_meV_per_atom": 22, "magnetic_order": "none"}, "run_times": {"this_property": ["The learned potential PET-OMat, first guess at the structure, which DFT may not use (28 atoms): 10 s on 4 vCPUs (Intel Xeon).", "The learned potential PET-OMat, screening and relaxations of candidate slabs, 4 runs (at most 128 atoms): from 2.0 min (1 face) to 7.6 min (12 faces) on 16 vCPUs, summing to 15 min.", "r²SCAN relaxation in a fixed cell, 6 runs (cell with vacuum): from 1.9 min (56 atoms, 6 k-points, 5 steps) to 40 min (140 atoms, 4 k-points, 11 steps) on 16 vCPUs (AMD EPYC), summing to 67 min.", "r²SCAN single point, 9 runs: from 38 s (28 atoms, 510 k-points) to 11 min (140 atoms, 8 k-points, cell with vacuum) on 16 vCPUs (AMD EPYC), summing to 23 min.", "r²SCAN single point, 6 runs: from 13 s (28 atoms, 36 k-points) to 1.9 min (56 atoms, 6 k-points, cell with vacuum) on 4 vCPUs (AMD EPYC), summing to 4.0 min.", "r²SCAN single point (140 atoms, 30 k-points, cell with vacuum): 17 min on 32 vCPUs (AMD EPYC).", "r²SCAN single point with band energies, 3 runs (cell with vacuum): from 3.6 min (84 atoms, 8 k-points, bands at 18 k-points) to 12 min (140 atoms, 4 k-points, bands at 14 k-points) on 16 vCPUs (AMD EPYC), summing to 24 min.", "r²SCAN single point with band energies, 2 runs (28 atoms, bands at 1 k-point): 21 s (16 k-points) and 30 s (54 k-points) on 4 vCPUs (AMD EPYC).", "HSE06 single point with band energies (28 atoms, 54 k-points, bands at 1 k-point): 4.3 min on 16 vCPUs (AMD EPYC).", "HSE06 single point, 2 runs (56 atoms, cell with vacuum): 16 min (3 k-points) and 19 min (6 k-points) on 16 vCPUs (AMD EPYC).", "HSE06 single point (84 atoms, 4 k-points, cell with vacuum): 2.9 h on 32 vCPUs (AMD EPYC).", "Together these used 146 vCPU-hours.", "These runs were for 4 cuts of its faces together."]}}